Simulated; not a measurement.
{"material": "amorphous Ho₀.₉Ga₀.₁O₁.₅ on GaN", "family": "amorphous insulators on GaN and silicon carbide", "design": {"channel": "GaN", "host": "Ho", "guest": "Ga", "share": 0.1, "nitrogen": 0}, "what": "one cell of amorphous Ho₀.₉Ga₀.₁O₁.₅", "formula": "Ga4Ho36O60", "method": "Quenched from the melt with the learned potential PET-MAD, which also gave the vibrations, and relaxed with its cell in r²SCAN (our DFT code). The gap with vibrations is from one snapshot, so its difference from the gap at rest is noisy. A gap is at Γ. It passes over one filled level for every 20 anions, and up to as many empty ones that are spread over fewer than ten atoms. The optical permittivity is from r²SCAN in VASP.", "check_against_measurements": {"summary": "Barriers for holes were compared with 18 photoemission values from three groups, mostly of simple oxides on GaN. A change of insulator within one group's values was 0.63 eV off, against 1.03 eV for predicting no change, but among the metal oxides alone it was hardly better than predicting no change. Barriers for electrons failed the same check (1.6 eV off, no better than no change), and oxynitrides, the interface's own dipole and the other properties are unchecked.", "properties": {"barrier for holes": {"bar": "missed, with an error in a change of 0.63 eV, where 0.5 was allowed and predicting no change gives 1.03", "least_change_taken_as_resolved": "0.65 eV"}}, "failed": {"barrier for electrons": "an error in a change of 1.63 eV, against a bar of 0.50 and 1.60 for predicting no change"}}, "known_limit": "Against 12 measured cases on GaN and SiC, ten of this method's conduction edges were within about 0.8 eV, as often high as low. MgO's was about 3 eV too low, and that of an oxide of Al and Ti 1.5 eV too high. So a change in the barrier for electrons between insulators was no better than predicting none. Where our DFT code holds a lanthanide's 4f shell in the core, it uses pslibrary's PAW files with an added f projector. That projector was set by agreement with VASP, so a repeat in VASP isn't wholly independent.", "caveats": ["The learned potential treated Ho as Y. DFT has Ho with its 4f shell in the core, so the edges leave out any 4f levels.", "By our own rule, a cell is partly crystallised if its cations' strongest Bragg peak is over half a perfect crystal's. Glassy ones have 0.15 to 0.4 of it, and some lie between.", "The hybrid's gaps of these glasses can miss those of real films by about 2 eV either way. Silica's is 9.9 eV against a measured 8.9 (Afanas'ev and Stesmans, 2000), and MgO's barriers on GaN are 2.3 eV for holes and 0.1 for electrons, against a measured 1.2 and 2.8 (Supardan and colleagues, 2019)."], "quench_ps": 14.1, "partly_crystallised": false, "density_g_cm3": 8.18, "optical_permittivity_zz": 3.782, "gap_ev": {"r2scan": 3.836, "hse06": 4.831, "dielectric_dependent_pbe0": 5.694, "dielectric_dependent_pbe0_with_vibrations": 5.498}, "cations": {"Ga": {"anions_around": 4.25, "median_bond_angstrom": 1.861}, "Ho": {"anions_around": 6.028, "median_bond_angstrom": 2.265}}, "largest_force_left_ev_angstrom": 0.052, "structure_from_learned_potential": {"lattice_angstrom": [[11.389, 0.0, 0.0], [0.0, 11.389, 0.0], [0.0, 0.0, 11.389]], "sites_fractional": [["O", 0.6417, 0.4284, 0.94], ["Ho", 0.0484, 0.3699, 0.0941], ["Ho", 0.772, 0.5221, 0.0569], ["Ho", 0.1458, 0.5319, 0.4445], ["O", 0.4899, 0.2931, 0.5865], ["O", 0.499, 0.1239, 0.1321], ["O", 0.4216, 0.4262, 0.1701], ["Ho", 0.5586, 0.173, 0.7274], ["Ho", 0.0663, 0.6433, 0.9437], ["Ho", 0.6113, 0.7058, 0.5144], ["O", 0.752, 0.3104, 0.4227], ["O", 0.7979, 0.1046, 0.5677], ["Ho", 0.059, 0.0622, 0.0426], ["Ho", 0.3014, 0.7816, 0.3926], ["O", 0.4183, 0.6539, 0.0068], ["O", 0.986, 0.6366, 0.3935], ["O", 0.3449, 0.0932, 0.5438], ["O", 0.2752, 0.1741, 0.2921], ["Ho", 0.297, 0.6686, 0.6897], ["O", 0.7416, 0.6427, 0.9019], ["Ho", 0.3165, 0.8285, 0.9497], ["Ga", 0.5364, 0.8897, 0.779], ["O", 0.8276, 0.4816, 0.5868], ["O", 0.9154, 0.6959, 0.1011], ["O", 0.9941, 0.9332, 0.6586], ["Ho", 0.787, 0.2878, 0.8693], ["O", 0.5192, 0.5314, 0.4631], ["Ho", 0.8977, 0.2833, 0.5788], ["O", 0.9656, 0.9457, 0.9226], ["Ho", 0.8191, 0.6269, 0.7201], ["O", 0.244, 0.0063, 0.0122], ["O", 0.9457, 0.2677, 0.7571], ["Ho", 0.4044, 0.2345, 0.4184], ["O", 0.2674, 0.3651, 0.4666], ["O", 0.9237, 0.4375, 0.9434], ["O", 0.0953, 0.9537, 0.197], ["O", 0.4248, 0.6788, 0.2544], ["Ho", 0.9847, 0.0294, 0.3361], ["O", 0.9189, 0.8529, 0.3429], ["O", 0.6801, 0.879, 0.8556], ["O", 0.6463, 0.6617, 0.1401], ["Ho", 0.3244, 0.3752, 0.6554], ["Ho", 0.326, 0.0324, 0.1823], ["O", 0.7804, 0.0856, 0.3037], ["Ho", 0.2917, 0.1311, 0.8689], ["O", 0.7169, 0.6195, 0.3696], ["Ga", 0.5011, 0.736, 0.1223], ["O", 0.1347, 0.9184, 0.4459], ["O", 0.1528, 0.4309, 0.2387], ["Ga", 0.7174, 0.1493, 0.4403], ["O", 0.9485, 0.7404, 0.8187], ["O", 0.4031, 0.9369, 0.3244], ["Ho", 0.4752, 0.9635, 0.5028], ["O", 0.5635, 0.1158, 0.4077], ["O", 0.1813, 0.7517, 0.8254], ["O", 0.6606, 0.398, 0.1842], ["O", 0.6984, 0.3052, 0.7062], ["O", 0.1712, 0.4943, 0.6882], ["O", 0.8917, 0.4285, 0.1971], ["Ho", 0.5969, 0.994, 0.2497], ["O", 0.6347, 0.6031, 0.68], ["O", 0.7146, 0.1061, 0.8263], ["O", 0.8013, 0.7778, 0.6001], ["O", 0.2001, 0.6555, 0.2978], ["O", 0.6315, 0.857, 0.3799], ["Ho", 0.5457, 0.5886, 0.8573], ["Ho", 0.8188, 0.8088, 0.9676], ["Ho", 0.7632, 0.7724, 0.2654], ["Ho", 0.5515, 0.5286, 0.2778], ["O", 0.1626, 0.4863, 0.9852], ["Ho", 0.6225, 0.0349, 0.9819], ["Ho", 0.2821, 0.5576, 0.1428], ["O", 0.0112, 0.3926, 0.4566], ["Ho", 0.7959, 0.9637, 0.6969], ["O", 0.1822, 0.6984, 0.5379], ["Ho", 0.7943, 0.2599, 0.2111], ["O", 0.1273, 0.2286, 0.9677], ["O", 0.9963, 0.1923, 0.1973], ["Ho", 0.6315, 0.4304, 0.5818], ["Ho", 0.9999, 0.7919, 0.5154], ["O", 0.2135, 0.2367, 0.727], ["Ho", 0.0573, 0.7602, 0.2224], ["O", 0.5958, 0.9687, 0.649], ["O", 0.4399, 0.7662, 0.7997], ["O", 0.0367, 0.1544, 0.4788], ["O", 0.4523, 0.2487, 0.8734], ["O", 0.1952, 0.9834, 0.7761], ["O", 0.7219, 0.9127, 0.116], ["Ho", 0.0939, 0.3623, 0.8193], ["O", 0.7209, 0.2026, 0.0436], ["O", 0.4696, 0.8898, 0.0865], ["O", 0.4128, 0.5215, 0.7381], ["Ho", 0.5305, 0.3144, 0.0564], ["Ho", 0.8632, 0.4949, 0.3867], ["Ga", 0.0629, 0.8803, 0.8001], ["O", 0.4631, 0.0147, 0.8531], ["Ho", 0.127, 0.2767, 0.351], ["O", 0.1796, 0.7308, 0.0677], ["O", 0.4246, 0.7785, 0.5426], ["Ho", 0.1587, 0.0545, 0.5959]]}, "structure_after_r2scan": {"lattice_angstrom": [[11.103, 0.19, 0.186], [0.19, 11.487, -0.273], [0.186, -0.273, 11.435]], "sites_fractional": [["O", 0.6382, 0.4302, 0.9439], ["Ho", 0.0518, 0.3704, 0.1094], ["Ho", 0.776, 0.5179, 0.0601], ["Ho", 0.1383, 0.5341, 0.427], ["O", 0.4721, 0.2995, 0.5998], ["O", 0.5008, 0.1219, 0.1326], ["O", 0.4192, 0.4388, 0.1642], ["Ho", 0.5561, 0.1738, 0.7201], ["Ho", 0.11, 0.6277, 0.8868], ["Ho", 0.6276, 0.7164, 0.5079], ["O", 0.76, 0.3009, 0.4088], ["O", 0.7943, 0.1015, 0.5578], ["Ho", 0.0615, 0.0636, 0.0479], ["Ho", 0.2906, 0.7878, 0.3878], ["O", 0.4193, 0.656, 0.0022], ["O", 0.9672, 0.621, 0.4569], ["O", 0.3418, 0.0934, 0.5472], ["O", 0.2787, 0.1775, 0.3002], ["Ho", 0.3411, 0.6842, 0.6642], ["O", 0.7525, 0.6314, 0.8951], ["Ho", 0.3271, 0.834, 0.9442], ["Ga", 0.549, 0.8871, 0.7742], ["O", 0.7991, 0.4767, 0.5905], ["O", 0.8987, 0.6969, 0.1059], ["O", 0.9955, 0.9309, 0.6643], ["Ho", 0.7743, 0.2832, 0.8688], ["O", 0.5306, 0.5414, 0.4658], ["Ho", 0.8806, 0.286, 0.5806], ["O", 0.9812, 0.9291, 0.939], ["Ho", 0.8224, 0.6336, 0.705], ["O", 0.2478, 0.009, 0.0136], ["O", 0.9377, 0.2543, 0.7519], ["Ho", 0.3971, 0.2313, 0.4355], ["O", 0.2556, 0.3711, 0.482], ["O", 0.9121, 0.3942, 0.9643], ["O", 0.1066, 0.963, 0.1996], ["O", 0.4091, 0.6784, 0.2538], ["Ho", 0.9852, 0.0263, 0.3426], ["O", 0.9297, 0.845, 0.3355], ["O", 0.6967, 0.8795, 0.8462], ["O", 0.639, 0.6576, 0.1405], ["Ho", 0.2993, 0.3857, 0.6661], ["Ho", 0.3266, 0.0334, 0.185], ["O", 0.786, 0.0792, 0.2901], ["Ho", 0.2956, 0.1283, 0.8745], ["O", 0.7204, 0.6281, 0.3567], ["Ga", 0.4924, 0.7353, 0.1259], ["O", 0.1379, 0.921, 0.4535], ["O", 0.1577, 0.4338, 0.2524], ["Ga", 0.7202, 0.1471, 0.4297], ["O", 0.9631, 0.7303, 0.8102], ["O", 0.3981, 0.9361, 0.323], ["Ho", 0.48, 0.9645, 0.4927], ["O", 0.5622, 0.1177, 0.4057], ["O", 0.2084, 0.7613, 0.7982], ["O", 0.6606, 0.399, 0.1837], ["O", 0.6909, 0.3035, 0.6998], ["O", 0.1449, 0.4907, 0.7495], ["O", 0.89, 0.4318, 0.2088], ["Ho", 0.5998, 0.9941, 0.2414], ["O", 0.6307, 0.6311, 0.6824], ["O", 0.7108, 0.1056, 0.8177], ["O", 0.8026, 0.786, 0.5947], ["O", 0.1679, 0.6745, 0.2866], ["O", 0.6336, 0.8641, 0.3742], ["Ho", 0.5552, 0.5933, 0.8653], ["Ho", 0.8283, 0.7991, 0.9592], ["Ho", 0.7686, 0.7703, 0.2522], ["Ho", 0.5484, 0.5347, 0.2768], ["O", 0.1536, 0.4846, 0.0022], ["Ho", 0.623, 0.0382, 0.9754], ["Ho", 0.2739, 0.5627, 0.1387], ["O", 0.0039, 0.392, 0.4659], ["Ho", 0.7959, 0.9692, 0.6887], ["O", 0.2036, 0.6852, 0.5297], ["Ho", 0.797, 0.2602, 0.2078], ["O", 0.1319, 0.223, 0.9788], ["O", 0.0008, 0.1959, 0.2064], ["Ho", 0.5969, 0.4485, 0.6106], ["Ho", 0.0006, 0.7939, 0.51], ["O", 0.2181, 0.2368, 0.7379], ["Ho", 0.0595, 0.7782, 0.1802], ["O", 0.5937, 0.9671, 0.6448], ["O", 0.4563, 0.765, 0.7997], ["O", 0.0344, 0.1542, 0.4822], ["O", 0.4668, 0.2346, 0.8846], ["O", 0.1914, 0.9945, 0.779], ["O", 0.7215, 0.9086, 0.1052], ["Ho", 0.0753, 0.3397, 0.8404], ["O", 0.7199, 0.1995, 0.0403], ["O", 0.464, 0.8865, 0.0907], ["O", 0.4261, 0.52, 0.7274], ["Ho", 0.5312, 0.3138, 0.0602], ["Ho", 0.8486, 0.4883, 0.3993], ["Ga", 0.072, 0.8795, 0.7987], ["O", 0.461, 0.0014, 0.8613], ["Ho", 0.1193, 0.2746, 0.359], ["O", 0.1864, 0.7309, 0.0382], ["O", 0.4315, 0.7875, 0.5323], ["Ho", 0.1535, 0.0594, 0.6028]]}, "run_times": ["r²SCAN and HSE06 on the channel's crystal in our DFT code (4 atoms): 11 s on 16 vCPUs (Intel Xeon).", "melt, quench and vibrations of the glass with PET-MAD, 6 runs (100 atoms): 1,534 to 1,810 s each on 4 vCPUs (AMD EPYC).", "r²SCAN relaxation of the glass in our DFT code, 6 runs (100 atoms): 187 to 495 s each on 16 vCPUs (AMD EPYC, Intel Xeon).", "levels of the glass in our DFT code, once with HSE06 and twice with dielectric-dependent PBE0, 6 runs (100 atoms): 275 to 605 s each on 16 vCPUs (AMD EPYC, Intel Xeon).", "melt and quench of the insulator on the channel with PET-MAD, 10 runs (282 atoms): 1,036 to 2,032 s each on 16 vCPUs (AMD EPYC, Intel Xeon).", "r²SCAN relaxation of the stack in our DFT code, 10 runs (372 atoms): 515 to 974 s each on 16 vCPUs (Intel Xeon)."]}